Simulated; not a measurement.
{"formula": "MnSc2Se2S2", "space_group": "Cm", "property": "orbital make-up of the electronic states", "method": {"name": "r²SCAN, with Löwdin's projections of the states", "program": "our DFT code", "known_error": "In our tests on 61 crystals, our DFT code and VASP agreed within 0.05 eV on a centre and 1 point on a share nine times in ten, but another choice of orbitals often changes a share by 10 to 60% of itself, and typically moves a centre by 0.1 eV, or by 0.3 for an early metal's d and 0.7 for a metal's p."}, "notes": ["Our DFT code projects the states on free atoms' orbitals, made orthogonal by Löwdin's method, and our own script averages over energy, so counts and shares are approximate.", "A shell's centre is the mean energy of the middle 80% of its filled states, over all its element's atoms, and its marks are the means around their 10% and 90% points. Its count includes its share of the bonds, so a formally empty shell has one too.", "Energies are from the valence-band top, and states are counted down to −12 eV, or −17 for Sc 3d, Se 4p and S 3p. A shell may have gaps between its marks, so its centre is a mean and needn't be a level. Weight in a distant band can pull a mark far out, and the centre too.", "The shares of the highest filled and the lowest empty state are means over any states that are degenerate with them. Those within 0.3 eV can differ, since a flatter band nearby can outweigh that state.", "The rest of the states lies in shells that aren't named, such as most elements' outer s, or in no orbital, as between the atoms. Most metals' empty p shells aren't projected on, so their neighbours' counts and shares take in part of that weight.", "The d shell of Sc is wide enough to take in part of the neighbours' states, so its weight in the filled states can be too high.", "These states are calculated without spin–orbit coupling, which would split Se 4p.", "The remaining notes are on the crystal's structure and ground state.", "r²SCAN can choose the wrong magnetic order, or give one to a crystal that really has none."], "caution": "The crystal's structure or ground state is in some doubt; see the notes after the results.", "structure": {"cell": {"a": 13.877, "b": 3.757, "c": 6.545, "beta": 117.58}, "sites": [["Mn", "2a", 0, 0, 0], ["Sc", "2a", 0.262, 0, 0.3071], ["Sc", "2a", 0.7312, 0, 0.7543], ["Se", "2a", 0.1135, 0, 0.4644], ["Se", "2a", 0.369, 0, 0.053], ["S", "2a", 0.6335, 0, 0.0099], ["S", "2a", 0.867, 0, 0.5789]], "relaxed_in": "r²SCAN", "starting_structure": "a calculated one, made by putting other elements into a structure from the Materials Project or the Crystallography Open Database and relaxing it with the learned potential PET-OMat"}, "values": {"filled_shells": {"Mn 3d": {"electrons_per_atom": 5.3, "centre_eV": -3.0, "lower_mark_eV": -4.3, "upper_mark_eV": -1.1}, "Sc 3d": {"electrons_per_atom": 1.6, "centre_eV": null, "lower_mark_eV": null, "upper_mark_eV": -1.1}, "Se 4p": {"electrons_per_atom": 4.8, "centre_eV": -2.41, "lower_mark_eV": -4.3, "upper_mark_eV": -0.8}, "S 3p": {"electrons_per_atom": 4.9, "centre_eV": -2.94, "lower_mark_eV": -4.6, "upper_mark_eV": -1.3}}, "shares_within_0.3_eV_of_the_valence_band_top_percent": {"Se 4p": 53, "S 3p": 21, "Mn 3d": 16, "Sc 3d": 7, "the rest": 3}, "shares_within_0.3_eV_of_the_conduction_band_bottom_percent": {"Sc 3d": 57, "Mn 3d": 26, "Se 4p": 4, "S 3p": 4, "the rest": 9}, "shares_of_the_highest_filled_state_percent": {"Se 4p": 65, "S 3p": 22, "Mn 3d": 11, "Sc 3d": 1, "the rest": 1}, "shares_of_the_lowest_empty_state_percent": {"Sc 3d": 58, "Mn 3d": 26, "S 3p": 4, "Se 4p": 3, "the rest": 10}}, "ground_state": {"method": "r²SCAN", "program": "our DFT code", "energy_above_hull_meV_per_atom": 32, "magnetic_order": "antiferromagnetic"}, "notes_on_the_results": {"notes": ["Part of Sc 3d lies far down, among the s bands, which pull its lower mark down to −9.1 eV, and can pull its centre too, which comes out at −2.86 eV, so neither is given as a value.", "The remaining notes are on the crystal's structure and ground state.", "Without a U, the gap in r²SCAN of a compound with moments on an open d shell can be several times too narrow."]}, "run_times": {"this_property": ["Our DFT code, r²SCAN single point with density of states (14 atoms, 84 k-points, 675-point k-mesh for the density of states, spin-polarised): 2.6 min on 16 vCPUs (AMD EPYC)."]}}